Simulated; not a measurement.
{"formula": "Cs2PuI2Cl4", "space_group": "C2/m", "property": "magnetic ground state among collinear orders", "method": {"name": "r²SCAN+rVV10", "program": "dft", "known_error": "On compounds of Ce, Yb and the actinides in our tests, it told rightly whether a magnet has a net moment or is an antiferromagnet in 29 of 41, and gave moments to 30 of 43 that have no magnetic order."}, "notes": ["The moments are spins alone, and a site's is that within a sphere whose radius is about 0.4 of its atom's shortest bond.", "The values with spin–orbit coupling rest on a further run, with no atom moved and the spins started along c. All the others leave it out. A small change in an actinide's spin doesn't show that the coupling matters little.", "A partly filled 5f shell has several states in r²SCAN, and a calculation can end in one that is up to 0.1 eV per atom above the lowest, with another gap and another ranking of the magnetic orders.", "The moments on plutonium are the spins alone, without the orbital moment, which opposes the spin and is usually as large or larger. The real moments on plutonium, and their order, may be quite different, or they may vanish.", "r²SCAN puts the filled 5f levels of plutonium too high and the empty ones too low, so the real gap may be much wider than r²SCAN's, as it was by 1.5 to 2 eV in our tests of three dioxides."], "caution": "Some of these results are doubtful; see the notes after them.", "structure": {"cell": {"a": 13.144, "b": 7.888, "c": 7.921, "beta": 125.92}, "sites": [["Cs", "4i", 0.2471, 0, 0.7335], ["Pu", "2a", 0, 0, 0], ["I", "4i", 0.2802, 0, 0.26], ["Cl", "8j", 0.013, 0.2289, 0.247]], "relaxed_in": "r²SCAN+rVV10", "starting_structure": "a calculated one, made by putting other elements into a structure from the Materials Project or the Crystallography Open Database and relaxing it with the learned potential PET-OMat"}, "values": {"magnetic_order": "antiferromagnetic", "kind_of_order_is_decided_in_this_method": true, "net_moment_μB_per_formula_unit": 0.0, "site_moments_μB": {"Pu": [3.94, -3.94], "I": [0.05, -0.05]}, "with_spin_orbit": {"sizes_of_spin_moments_μB": {"Pu": 3.73}}, "without_it_on_the_same_k_points": {"sizes_of_spin_moments_μB": {"Pu": 3.94}}, "list_of_orders": [{"order": "the ground state's order (spins opposed in all of the Pu–Pu pairs at 7.66 Å and none at 7.77 Å)", "energy_meV_per_magnetic_atom": -2.6}, {"order": "spins opposed in all of the Pu–Pu pairs at 7.66 Å and all at 7.77 Å", "energy_meV_per_magnetic_atom": -1.1}, {"order": "spins opposed in half of the Pu–Pu pairs at 7.66 Å and half at 7.77 Å", "energy_meV_per_magnetic_atom": -0.9}, {"order": "parallel spins", "energy_meV_per_magnetic_atom": 0}]}, "ground_state": {"method": "r²SCAN+rVV10", "program": "dft", "energy_above_hull_meV_per_atom": 21}, "notes_on_the_results": {"notes": ["By their coarse meshes of k-points, the list's energies can be several meV off.", "Spins are opposed in all of the Pu–Pu pairs at 7.66 Å and in none at 7.77 Å. With its spins parallel, the net moment is 4.00 μB per formula unit, which counts the spin outside the spheres too.", "This is the lowest state found from nine collinear starts. The list's distances and energies, per Pu, are from rougher runs with fewer k-points, on the structure relaxed from parallel spins. With the full k-points, and relaxed only where that promised a gain, this state lies 1.8 meV per Pu below parallel spins. Relaxing this order promised next to no gain, so its structure is the one to which the parallel start relaxed. The list leaves out further states, from +0.8 up."]}}